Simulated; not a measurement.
{"formula": "CsAlSnF6", "space_group": "Cm", "property": "band gap", "method": {"name": "HSE06, without phonons or spin–orbit coupling, but for the values that name the coupling", "program": "dft"}, "notes": ["HSE06's band edges were sought on its k-mesh, at points where the ground state's bands lie at or near their edges, and where its own levels pointed to a narrower gap. So a place that symmetry doesn't fix is usually taken from those bands, and is only rough.", "The change that spin–orbit coupling makes to the gap is from HSE06 made self-consistent with it.", "Coordinates of k are in the reciprocal axes of the conventional cell."], "caution": "The crystal's structure or ground state is in some doubt; see the notes after the results.", "values": {"band_gap_eV": 5.72, "gap_type": "indirect", "valence_top_at": "near k = (0.96, 0.32, −0.48)", "conduction_bottom_at": "zone-boundary point k = (0, 0, 0.5)", "least_direct_gap_eV": 6.29, "least_direct_gap_at": "zone-boundary point k = (0.5, 0.5, 0)", "band_gap_with_spin_orbit_eV": 5.69, "least_direct_gap_with_spin_orbit_eV": 6.23}, "structure": {"cell": {"a": 9.471, "b": 5.707, "c": 5.865, "beta": 90.2}, "sites": [["Cs", "2a", 0, 0, 0], ["Al", "2a", 0.3453, 0, 0.4211], ["Sn", "2a", 0.6579, 0, 0.5085], ["F", "2a", 0.2142, 0, 0.6292], ["F", "2a", 0.5026, 0, 0.223], ["F", "4b", 0.2567, 0.229, 0.2598], ["F", "4b", 0.4526, 0.219, 0.5662]], "relaxed_in": "r²SCAN", "starting_structure": "a calculated one from the Alexandria database"}, "ground_state": {"method": "r²SCAN", "program": "dft", "energy_above_hull_meV_per_atom": 28, "band_gap_eV": 4.96, "band_gap_with_spin_orbit_eV": 4.93, "magnetic_order": "none"}, "notes_on_the_results": {"notes": ["The remaining notes are on the crystal's structure and ground state.", "The crystal's relaxation began in space group P1 with 9 atoms in the primitive cell, and ended within 0.03 Å of the higher symmetry of space group Cm.", "Another structure of this formula, one built by analogy with a form of CsCuAlF₆, in space group Cc, lies 28 meV per atom below the crystal."], "on_the_method": {"known_error": "In our tests on ten ionic halides to which it gave 4 to 6 eV, HSE06 was 1.1 to 2.6 eV narrower than the measured band gap."}}, "run_times": {"this_property": ["HSE06 single point with band energies, 2 runs (9 atoms): 9 s (3×3×3 k-mesh, bands at 3 k-points) and 25 s (48 k-points, bands at 6 k-points) on 16 vCPUs (Intel Xeon).", "HSE06+SOC single point with band energies (9 atoms, 3×3×3 k-mesh, bands at 3 k-points): 62 s on 16 vCPUs (Intel Xeon).", "Together these used 26 vCPU-minutes."]}}